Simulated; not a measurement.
{"formula": "ThNCl", "space_group": "P4/nmm", "property": "elastic stiffness", "method": {"name": "r²SCAN, from the stresses under strains of about 1% with the atoms relaxed, at 0 K", "program": "dft", "known_error": "In our tests of r²SCAN on semiconductors and insulators without moments, the bulk modulus was typically 6% from the measured one (167 crystals), and the shear modulus 4%, mostly too high (57)."}, "notes": ["The constants are the independent ones, in Voigt's notation, with x along a and y in the plane of a and b.", "The first three moduli are a polycrystal's, as Hill's means of Reuss's and Voigt's bounds, and they give the sound speeds and the Debye temperature. The hydrostatic bulk modulus is a single crystal's, in the limit of zero pressure. The minimum conductivity is Cahill's estimate of what vibrations alone would carry in the same solid fully disordered, at high temperature, and isn't the crystal's.", "An elastically stable crystal can still have unstable vibrations.", "The values leave out spin–orbit coupling.", "The remaining notes are on the crystal's structure and ground state.", "The gap in r²SCAN is typically 20 to 30% too narrow, by our tests."], "values": {"bulk_modulus_GPa": 89.0, "shear_modulus_GPa": 44.8, "young_modulus_GPa": 115, "poisson_ratio": 0.28, "elastically_stable": true, "elastic_constants_GPa": {"C11": 184, "C12": 61.6, "C13": 60.6, "C33": 102, "C44": 30.7, "C66": 89.7}, "density_g_per_cm3": 7.98, "hydrostatic_bulk_modulus_GPa": 85.3, "bulk_modulus_bounds_GPa": [85.3, 92.8], "shear_modulus_bounds_GPa": [40.2, 49.3], "universal_anisotropy_index": 1.2, "bulk_over_shear_modulus": 1.99, "young_moduli_along_x_y_z_GPa": [143, 143, 71.6], "linear_compressibilities_along_x_y_z_per_TPa": [2.33, 2.33, 7.07], "longitudinal_sound_speed_km_per_s": 4.32, "transverse_sound_speed_km_per_s": 2.37, "mean_sound_speed_km_per_s": 2.64, "debye_temperature_K": 292, "minimum_lattice_thermal_conductivity_W_per_m_K": 0.69}, "structure": {"origin_choice": 2, "cell": {"a": 4.089, "c": 7.01}, "sites": [["Th", "2c", 0.25, 0.25, 0.1646], ["N", "2a", 0.75, 0.25, 0], ["Cl", "2c", 0.25, 0.25, 0.6227]], "relaxed_in": "r²SCAN", "starting_structure": "a calculated one from the Materials Project"}, "ground_state": {"method": "r²SCAN", "program": "dft", "energy_above_hull_meV_per_atom": 0, "magnetic_order": "none"}, "run_times": {"this_property": ["r²SCAN relaxation in a fixed cell for the elastic constants, 5 runs (6 atoms, 150 k-points): from 7 s (1 step) to 24 s (5 steps) on 4 vCPUs (AMD EPYC), summing to 78 s."]}}